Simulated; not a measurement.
{"formula": "C5H12ClN", "space_group": "P2_1/c", "property": "electric field gradients and quadrupole couplings", "method": {"name": "r²SCAN+rVV10", "program": "dft", "known_error": "In our tests on 74 crystals, 83 quadrupole couplings of various elements lay typically 10% from the measured ones, and within 25% four times in five, though small ones can be far off."}, "notes": ["The gradients are for atoms at rest. Vzz is the tensor's principal value of largest size. A coupling is the size of eQVzz/h, for the isotope's tabulated quadrupole moment Q (Stone, IAEA, INDC(NDS)-0833, 2021). A site's number counts its element's sites in the structure's order.", "Our tests had no ²H, and no ¹⁴N in a molecule. Where water or a CH₃, NH₃ or NH₄ group turns, a measured coupling is an average, and can be far smaller.", "The remaining notes are on the crystal's structure and ground state.", "In a crystal of molecules, the gap in r²SCAN+rVV10 was typically 35 to 45% narrower than by G₀W₀ in our tests."], "caution": "Some of these results are doubtful; see the notes after them.", "structure": {"cell": {"a": 13.556, "b": 5.845, "c": 8.433, "beta": 98.5}, "sites": [["C", "4e", 0.0795, 0.1128, 0.328], ["C", "4e", 0.165, 0.0916, 0.2351], ["C", "4e", 0.164, 0.621, 0.6361], ["C", "4e", 0.2345, 0.2445, 0.7435], ["C", "4e", 0.3235, 0.2423, 0.6591], ["H", "4e", 0.0081, 0.1084, 0.248], ["H", "4e", 0.0786, -0.0314, 0.4106], ["H", "4e", 0.0834, 0.2297, 0.8979], ["H", "4e", 0.0968, 0.624, 0.5459], ["H", "4e", 0.1591, 0.7715, 0.7117], ["H", "4e", 0.2276, 0.0971, 0.8198], ["H", "4e", 0.2292, 0.6425, 0.5759], ["H", "4e", 0.3256, 0.1123, 0.079], ["H", "4e", 0.3279, 0.0837, 0.5916], ["H", "4e", 0.4182, 0.0986, 0.3455], ["H", "4e", 0.4224, 0.1119, 0.8522], ["H", "4e", 0.4796, 0.2456, 0.2196], ["N", "4e", 0.4171, 0.2465, 0.2778], ["Cl", "4e", 0.4035, 0.7441, 0.4263]], "relaxed_in": "r²SCAN+rVV10", "starting_structure": "a measured one from the Crystallography Open Database"}, "values": {"sites": {"C1": {"Vzz_1e21_V_per_m2": 0.41, "asymmetry": 0.8}, "C2": {"Vzz_1e21_V_per_m2": 3.07, "asymmetry": 0.52}, "C3": {"Vzz_1e21_V_per_m2": -0.67, "asymmetry": 0.65}, "C4": {"Vzz_1e21_V_per_m2": -1.48, "asymmetry": 0.97}, "C5": {"Vzz_1e21_V_per_m2": 3.9, "asymmetry": 0.24}, "H1": {"Vzz_1e21_V_per_m2": 2.79, "asymmetry": 0.03, "isotope": "2H", "quadrupole_coupling_size_MHz": 0.193, "highest_NQR_line_MHz": 0.146}, "H2": {"Vzz_1e21_V_per_m2": 2.79, "asymmetry": 0.03, "isotope": "2H", "quadrupole_coupling_size_MHz": 0.193, "highest_NQR_line_MHz": 0.146}, "H3": {"Vzz_1e21_V_per_m2": 2.84, "asymmetry": 0.04, "isotope": "2H", "quadrupole_coupling_size_MHz": 0.196, "highest_NQR_line_MHz": 0.149}, "H4": {"Vzz_1e21_V_per_m2": 2.77, "asymmetry": 0.03, "isotope": "2H", "quadrupole_coupling_size_MHz": 0.192, "highest_NQR_line_MHz": 0.145}, "H5": {"Vzz_1e21_V_per_m2": 2.8, "asymmetry": 0.03, "isotope": "2H", "quadrupole_coupling_size_MHz": 0.193, "highest_NQR_line_MHz": 0.146}, "H6": {"Vzz_1e21_V_per_m2": 2.83, "asymmetry": 0.08, "isotope": "2H", "quadrupole_coupling_size_MHz": 0.196, "highest_NQR_line_MHz": 0.151}, "H7": {"Vzz_1e21_V_per_m2": 2.76, "asymmetry": 0.04, "isotope": "2H", "quadrupole_coupling_size_MHz": 0.19, "highest_NQR_line_MHz": 0.145}, "H8": {"Vzz_1e21_V_per_m2": 2.67, "asymmetry": 0.06, "isotope": "2H", "quadrupole_coupling_size_MHz": 0.184, "highest_NQR_line_MHz": 0.141}, "H9": {"Vzz_1e21_V_per_m2": 2.57, "asymmetry": 0.06, "isotope": "2H", "quadrupole_coupling_size_MHz": 0.178, "highest_NQR_line_MHz": 0.136}, "H10": {"Vzz_1e21_V_per_m2": 2.71, "asymmetry": 0.01, "isotope": "2H", "quadrupole_coupling_size_MHz": 0.187, "highest_NQR_line_MHz": 0.141}, "H11": {"Vzz_1e21_V_per_m2": 2.73, "asymmetry": 0.02, "isotope": "2H", "quadrupole_coupling_size_MHz": 0.189, "highest_NQR_line_MHz": 0.142}, "H12": {"Vzz_1e21_V_per_m2": 2.55, "asymmetry": 0.0, "isotope": "2H", "quadrupole_coupling_size_MHz": 0.176, "highest_NQR_line_MHz": 0.132}, "N": {"Vzz_1e21_V_per_m2": 1.94, "asymmetry": 0.11, "isotope": "14N", "quadrupole_coupling_size_MHz": 0.96, "highest_NQR_line_MHz": 0.745}, "Cl": {"Vzz_1e21_V_per_m2": -3.37, "asymmetry": 0.37, "Vzz_axis": "at 89° to the line to its nearest atom, an H", "isotope": "35Cl", "quadrupole_coupling_size_MHz": 6.66, "highest_NQR_line_MHz": 3.4}}}, "ground_state": {"method": "r²SCAN+rVV10", "program": "dft", "energy_above_hull_meV_per_atom": 97, "magnetic_order": "none"}, "notes_on_the_results": {"notes": ["By Löwdin's projections, Cl's p orbital along the axis of Vzz holds 1.96 electrons, and the two across it 1.87 each on average. These counts move charge from anions to cations, so they compare only between sites with like neighbours, and to about 0.03 electron. In our tests an imbalance of under 0.2 electron followed the gradient poorly.", "Where the asymmetry is near 1, Vzz's sign and axis say little.", "The remaining notes are on the crystal's structure and ground state.", "Its volume ends 10% smaller than in the measured structure from which it began. The calculation leaves out thermal and zero-point expansion."]}, "run_times": {"this_property": ["r²SCAN+rVV10 single point with electric field gradients (76 atoms, 72 k-points): 30 s on 16 vCPUs (Intel Xeon).", "r²SCAN+rVV10 single point (76 atoms, 72 k-points): 67 s on 16 vCPUs (Intel Xeon).", "Together these used 26 vCPU-minutes."]}}